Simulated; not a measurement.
{"formula": "SrV2O6", "space_group": "Pnma", "property": "electronic permittivity and Born charges", "method": {"name": "HSE06 perturbation theory, with the ions held, on the structure from r²SCAN", "program": "dft", "known_error": "In our tests of HSE06 on 19 crystals without moments, the electronic permittivity was typically 2% from the measured one, and at worst 35% too low."}, "notes": ["The indices and the reflectance, at normal incidence, hold well below the gap and above the vibrations, and the polarisability is by Clausius and Mossotti's relation. A single permittivity is a mean over directions, and the single index and the reflectance follow from the mean electronic permittivity. The principal indices are listed lowest first, and the birefringence is their spread.", "Tensors have x along a and y in the plane of a and b, and a Born tensor is that of the atom at its site's listed position, with a row for each direction of the field. An element's sites are numbered in the structure's order.", "The structure's stability wasn't tested in HSE06.", "The remaining notes are on the crystal's structure and ground state.", "In our tests on thirteen oxides of pentavalent V, the gap in r²SCAN was from 13% narrower than the measured one to 30% wider, and more often wider."], "structure": {"cell": {"a": 9.689, "b": 3.646, "c": 12.715}, "sites": [["Sr", "4c", 0.1338, 0.25, 0.1175], ["V", "4c", 0.0025, 0.25, 0.6324], ["V", "4c", 0.2427, 0.25, 0.4067], ["O", "4c", 0.0336, 0.25, 0.404], ["O", "4c", 0.1711, 0.25, 0.608], ["O", "4c", 0.2817, 0.25, 0.2842], ["O", "4c", 0.3078, 0.25, 0.9307], ["O", "4c", 0.3927, 0.25, 0.4751], ["O", "4c", 0.4744, 0.25, 0.7401]], "relaxed_in": "r²SCAN", "starting_structure": "a measured one from the Crystallography Open Database"}, "values": {"electronic_permittivity": 4.0, "refractive_index": 2.0, "principal_refractive_indices": [1.928, 1.983, 2.086], "birefringence": 0.158, "reflectance_below_the_gap": 0.111, "electronic_polarisability_Å3_per_formula_unit": 13.4, "electronic_permittivity_tensor": [[3.93, 0, 0], [0, 4.35, 0], [0, 0, 3.72]], "born_charges_e": [{"site": "Sr", "mean": 2.96, "tensor": [[3.12, 0, -0.42], [0, 2.41, 0], [0.03, 0, 3.35]]}, {"site": "V1", "mean": 4.4, "tensor": [[4.08, 0, -0.62], [0, 5.79, 0], [-0.22, 0, 3.34]]}, {"site": "V2", "mean": 4.4, "tensor": [[3.81, 0, -0.01], [0, 5.54, 0], [0.75, 0, 3.85]]}, {"site": "O1", "mean": -2.42, "tensor": [[-1.59, 0, -0.03], [0, -4.72, 0], [-0.32, 0, -0.95]]}, {"site": "O2", "mean": -1.91, "tensor": [[-3.22, 0, 0.58], [0, -1.24, 0], [0.5, 0, -1.26]]}, {"site": "O3", "mean": -1.32, "tensor": [[-0.68, 0, 0.57], [0, -0.75, 0], [0.3, 0, -2.54]]}, {"site": "O4", "mean": -2.38, "tensor": [[-1.7, 0, 0.1], [0, -4.55, 0], [0.31, 0, -0.88]]}, {"site": "O5", "mean": -2.12, "tensor": [[-2.93, 0, -0.89], [0, -1.34, 0], [-1.05, 0, -2.08]]}, {"site": "O6", "mean": -1.62, "tensor": [[-0.9, 0, -0.73], [0, -1.14, 0], [-0.44, 0, -2.83]]}]}, "ground_state": {"method": "r²SCAN", "program": "dft", "energy_above_hull_meV_per_atom": 0, "magnetic_order": "none"}, "run_times": {"this_property": ["HSE06 single point (36 atoms, 6 k-points): 40 s on 16 vCPUs (AMD EPYC).", "HSE06 DFPT permittivity and Born charges with their ground state (36 atoms, 6 k-points): 16 min on 16 vCPUs (Intel Xeon).", "Together these used 4.4 vCPU-hours."]}}